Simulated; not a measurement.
{"formula": "Ba2Si3O8", "space_group": "P2_1", "property": "point defect", "of": {"defect": "P on Si's site", "site": ["Si", "2a", 0.1498, 0.0221, 0.3886]}, "method": {"name": "DD-RSH-CAM supercell at one k-point, with the atoms relaxed from where r²SCAN left them after a search in PBEsol, and corrected for its size, with r²SCAN's changes of energy in a larger supercell of 208 atoms", "program": "VASP 6.6.1, with our DFT code for the band gap and the permittivities, and pydefect 0.10.1 for the correction", "known_error": "Seventeen donors' levels were 0.19 eV from measured ones on average, but the six deeper than 0.1 eV were 0.4 off and the worst 1.7; those tests had no larger supercell and no relaxation in the hybrid."}, "notes": ["Only the nearest neighbours are listed, so longer bonds may be left out. An element's sites are numbered in the order in which the structure lists them.", "In our tests on nine oxides of Zn, Cd or main-group metals, DD-RSH-CAM's gap was always wider than the measured one, by 0.7 eV on average. So this gap may be too wide, and levels may lie nearer one edge or both than is given.", "The remaining notes are on the crystal's structure and ground state.", "The gap in r²SCAN is typically 20 to 30% too narrow, by our tests."], "caution": "Some of these results are doubtful; see the notes after them.", "values": {"host_band_gap_eV": 8.77, "stable_charges": [1, -1], "transition_levels": [{"charges": "+1/-1", "above_valence_band_eV": 7.16, "below_conduction_band_eV": 1.61}]}, "structure": {"cell": {"a": 12.47, "b": 4.693, "c": 13.992, "beta": 93.49}, "sites": [["Ba", "2a", 0.0819, 0, 0.1107], ["Ba", "2a", 0.083, 0.9547, 0.6112], ["Ba", "2a", 0.356, 0.4678, 0.5308], ["Ba", "2a", 0.3568, 0.4554, 0.0329], ["Si", "2a", 0.1498, 0.0221, 0.3886], ["Si", "2a", 0.1506, 0.9311, 0.8884], ["Si", "2a", 0.2236, 0.4323, 0.7752], ["Si", "2a", 0.224, 0.5289, 0.2758], ["Si", "2a", 0.4715, 0.5256, 0.812], ["Si", "2a", 0.475, 0.5268, 0.3123], ["O", "2a", 0.0293, 0.9531, 0.4153], ["O", "2a", 0.0309, 0.0097, 0.9152], ["O", "2a", 0.1409, 0.6031, 0.8424], ["O", "2a", 0.1469, 0.356, 0.3475], ["O", "2a", 0.184, 0.8576, 0.2898], ["O", "2a", 0.1898, 0.1003, 0.7923], ["O", "2a", 0.213, 0.4494, 0.1659], ["O", "2a", 0.2135, 0.499, 0.6644], ["O", "2a", 0.2352, 0.9539, 0.9787], ["O", "2a", 0.2347, 0.9815, 0.4778], ["O", "2a", 0.3428, 0.49, 0.8272], ["O", "2a", 0.3457, 0.4971, 0.3253], ["O", "2a", 0.4649, 0.9468, 0.5886], ["O", "2a", 0.4657, 0.9443, 0.0901], ["O", "2a", 0.4962, 0.8587, 0.7855], ["O", "2a", 0.4986, 0.3592, 0.7136]], "relaxed_in": "r²SCAN", "starting_structure": "a calculated one from the Materials Project"}, "ground_state": {"method": "r²SCAN", "program": "our DFT code", "energy_above_hull_meV_per_atom": 0, "magnetic_order": "none"}, "notes_on_the_results": {"notes": ["Charges from +1 to −1 were calculated, in a supercell of 104 atoms whose images lie 9.4 Å apart. There, at one mean-value k-point, away from Γ, VASP relaxed 43 defect structures with PBEsol, and then, with r²SCAN, the best at each charge that the defect held. A relaxation stops, often at its first step in the second functional, once it is predicted to gain under 4 meV more in the first or 8 meV in the second, and that gain is counted. One that runs out of steps may have up to 50 meV left. The size correction (after Kumagai and Oba) uses a static permittivity of 6.8 to 10.0 by axis. Each of three sites of Si had its own search through the charges. The numbers here are for the site Si1, on which the defect costs least in r²SCAN, to within 0.05 eV, at a charge of −1. Of the six sites that Si has, only three were calculated.", "VASP then relaxed the perfect cell and four of the defect's structures in DD-RSH-CAM, on the same lattice. The perfect cell's atoms moved by up to 0.10 Å, which gained 0.91 eV, and the defect's structures were given the same moves beforehand. The valence-band top is the perfect cell's highest level, moved by r²SCAN's step from its k-point to the true top. The gap of 8.77 eV is DD-RSH-CAM's by our DFT code on r²SCAN's structure, plus the 0.03 eV by which relaxing widened it at the cell's k-point. DD-RSH-CAM's share of exact exchange falls from 100% at short range to 37% at long range, which is the inverse of the crystal's electronic permittivity, and is half way between at 0.4 Å.", "With r²SCAN, VASP also relaxed the states that are stable or nearly so in a larger supercell, of 208 atoms whose images lie 15.6 Å apart, and corrected them likewise. That changed their energies by −0.01 eV at +1, +0.02 eV at 0 and +0.37 eV at −1. DD-RSH-CAM wasn't run in that cell, and its energies at those charges are given the same changes.", "As the Fermi level rises through the gap, the defect's charge goes from +1 to −1. (+1/−1) lies 7.16 eV above the valence-band top and 1.61 eV below the conduction-band bottom. It takes more than one electron at once (negative U), and there the charge 0 lies 0.98 eV higher.", "Counting from the valence-band top, the study from r²SCAN's energies, in HSE06's gap of 6.3 eV, has (+1/0) at 4.90 eV; (0/−1) unsettled at 5.21 eV. That puts (+1/0) 1.38 eV below HSE06's conduction-band bottom. That study's energy at a charge of 0 isn't plain r²SCAN's, whose self-interaction tends to spread a carrier. The trapped electron's energy is taken from its orbital, as calculated in the same structure without that carrier. Not all of that study's levels are settled.", "At a charge of +1, it has 4 O at 1.48 to 1.55 Å, where Si had 4 O at 1.58 to 1.64 Å. At a charge of −1, it has 3 O at 1.54 to 1.64 Å, where Si had 4 O at 1.58 to 1.64 Å (of which 1 O is now 3.54 Å away), and lies 0.4 Å off the site, and 2 O atoms have moved 1.9 to 2.0 Å away from the defect's site.", "The defect's own relaxation in DD-RSH-CAM gained 0.04 eV at +1, 0.06 eV at 0 and 0.23 eV at −1. With self-interaction taken out, the study in r²SCAN traps an electron 1.38 eV from the conduction-band bottom, at a charge of 0. Methods can differ by half an eV or more on such a carrier, even on one structure.", "The levels on the other sites are only for information, and are from r²SCAN's energies in the first supercell, counted from HSE06's valence-band top. On Si3 it costs 0.66 eV more in mid-gap, and has (+1/−1) at 4.56 eV. On Si5 it costs 0.84 eV more in mid-gap, and has (+1/−1) at 4.81 eV."]}, "run_times": {"this_property": ["Our DFT code, r²SCAN DFPT permittivity and Born charges with their ground state (52 atoms, 12 k-points, further k-points of its own for the field's response): 54 s on 16 vCPUs (AMD EPYC).", "Our DFT code, RPA@r²SCAN dielectric matrix at one q-point with its ground state (52 atoms, 2 k-points, 3,409 empty bands, 100 eV screening cutoff): 6.4 min on 16 vCPUs (AMD EPYC).", "Our DFT code, DD-RSH-CAM single point (52 atoms, 6 k-points): 3.0 min on 32 vCPUs (AMD EPYC).", "Our DFT code, DD-RSH-CAM's screened stand-in single point with band energies (52 atoms, 6 k-points, bands at 6 k-points): 6.5 min on 32 vCPUs (AMD EPYC).", "Our DFT code, r²SCAN single point (52 atoms, 12 k-points): 16 s on 16 vCPUs (AMD EPYC).", "Our DFT code, HSE06 single point with band energies (52 atoms, 6 k-points, bands at 6 k-points): 6.8 min on 32 vCPUs (AMD EPYC).", "Our DFT code, r²SCAN single point with band energies (52 atoms, 30 k-points, bands at 4 k-points): 24 s on 16 vCPUs (AMD EPYC).", "Our DFT code, r²SCAN DFPT Γ-point phonons, permittivity and Born charges with their ground state (52 atoms, 12 k-points, further k-points of its own for the field's response): 7.2 min on 16 vCPUs (AMD EPYC).", "pydefect, finite-size charge corrections, 58 runs: 2 to 8 s each on 4 vCPUs, summing to 3.2 min.", "Its runs, timed or not, include those on the perfect crystal, and the semilocal search for the defect's structures."]}}